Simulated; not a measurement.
{"property": "core-level binding energies and their shifts (XPS)", "surface": "bare C54-TiSi₂(001)", "species": "SiCl4 (silicon tetrachloride), adsorbed whole. 2 of its Cl are each bonded to 1 Ti of the surface.", "structure_from": "r²SCAN+rVV10 in our DFT code relaxed it, after a search with a learned potential. It's the lowest structure found in which the adsorbate stays whole, but the search also met a lower product of a reaction. In that functional it lies at -0.73 eV from the clean slab and the free adsorbate.", "series": ["Core levels after adsorption of the chlorosilanes on bare C54-TiSi₂(001), changing the number of Cl", "Core levels after adsorption of the methylchlorosilanes on bare C54-TiSi₂(001), changing the number of Cl", "Core levels after adsorption of the compounds SiX4 on bare C54-TiSi₂(001), changing the ligands", "Core levels after adsorption of the compounds MCl4 on bare C54-TiSi₂(001), changing the central atom M", "Core levels after adsorption of SiCl4 on bare silicides and aluminides, changing the compound"], "slab": "The slab was cut from the bulk crystal, with 4 atomic layers. The lowest 2 are held at the bulk's places. Here its cell has 32 Ti, 65 Si and 4 Cl in all, on 1.57 nm², which makes 0.64 of the added species per nm². This four-layer slab takes a slight (2×1) distortion, which is calculated and not a measured one. The clean face is metastable, as a rearranged form of a slab of 96 atoms lies about 1.1 eV lower in r²SCAN+rVV10.", "definition": "A binding energy is the energy that takes one electron out of that atom's core shell, with the other electrons relaxed and the nuclei held, as in the main line of an X-ray photoelectron spectrum (XPS). It counts from the Fermi level. For a shift from a gas, the clean face's work function is added. A shift is this line less the other, so that a positive one is a higher binding energy. Its initial-state part is the change in the depth of the shell's Kohn–Sham level without a hole, and its final-state part is the rest, which is negative where the hole is better screened. Satellites, multiplets and vibrations are left out.", "method": "Plane-wave PAW DFT in VASP 6.6.1, in r²SCAN, RPBE and PBEsol, all on that one structure, with a cutoff of 450 eV, real-space projectors, Gaussian smearing of 0.15 eV, a Γ-centred 3×3 mesh, and the Coulomb kernel cut off across the vacuum. The PAW files are Ti_sv, Si_GW and Cl_GW. Each energy is the difference of two self-consistent total energies, with and without the hole (ΔSCF). The hole is spherical and has no spin, and the rest of the core is frozen. The runs have no spin. The electron goes to the Fermi level. Our own classical correction, for a charge and its mirror image with the calculated dipole, takes out the repulsion of the hole's periodic images. Charges are Bader's, from critic2, and count the hole's own. They're only a rough guide to a shift, since a hole makes its atom's basin swell, and the border between two atoms of one element moves easily. So a species' gain of Bader electrons overstates what the hole draws from the slab, most of all where its atom is bonded to the surface. A bond here is a distance within about 0.4 Å of the sum of two covalent radii.", "scale": "The calculation gives only differences, so each functional is made to match one measured line of each element, which no shift depends on: Si 2p3/2 at 107.1 eV in SiH4 gas (our estimate from the 107.3 eV that Ozaki et al., 2016 give for Si 2p, which we take for the doublet's centre); Cl 2p3/2 at 207.39 eV in HCl gas (as given by Beach, 1985); Ti 2p3/2 at 453.8 eV from the Fermi level in titanium (as given by the X-Ray Data Booklet).", "known_errors": "Our lab check was on faces of metals, clean and with atoms or small molecules. r²SCAN missed 19 measured shifts of the substrate's own top atoms by 0.07 eV on average, or 20% of their mean size (RPBE by 0.06 eV and PBEsol by 0.06 eV), and by 0.1 at most, and had the right sign in 15 of the 15 of 0.2 eV or more. It missed 34 binding energies by 0.20 eV on average, or 0.05% (RPBE by 0.26 eV and PBEsol by 0.27 eV), and by 0.7 at most. In a change of those from one species or surface to another it missed by 0.29 eV, or 23% of the changes' mean size. That met our own marks. It had no case like this one, with such a species on this sort of substrate, so these values' errors may be larger. The scale of Ti is set in a metallic crystal, and carries over to other materials less well. On such scales r²SCAN's binding energies of gases were off from measurements by -0.1 to +0.1 eV for Sn, -1.2 to -0.3 eV for Ti, -1.1 to -0.3 eV for Cr, +0.3 to +0.4 eV for Fe and +0.2 to +0.9 eV for Co (at most 0.3%), and no other element was tested. A distance between such a line and another element's has that error too, and shifts between like compounds should be surer. On the molecules by which we chose the PAW files, r²SCAN's shifts differed on average from those of all-electron PySCF, whose whole core relaxes, by 0.18 eV for Si (7%; 6 molecules; 0.11 eV in the final-state part alone), 0.09 eV for Cl (3%; 7 molecules; 0.03 eV in the final-state part alone) and 0.09 eV for Ti (3%; 3 molecules; 0.10 eV in the final-state part alone). In tests on Al, Cu or Ru, a line moved by 0.02 eV on average and 0.07 at most with the holes twice as far apart, at the same coverage (6 holes, in PBEsol); by 0.01 eV on average and 0.02 at most with a finer k-mesh (6 holes, in PBEsol); by 0.04 eV on average and 0.14 at most with a cutoff of 600 eV and exact projectors (6 holes, in r²SCAN). At the top of a tall species the holes' distance moved one by 0.11 eV. No thicker slab of a metal was tested. No shift of a surface species from a free molecule was checked against measurements, and such a one also has the error of the face's vacuum level. The lines are for this coverage, and include the field of the species in the other cells. In three PBEsol tests outside metals, a quarter of the coverage moved a line by 0.14 to 0.37 eV, or 14 to 27% of the species' change to the vacuum level. A line also depends on its structure: bonds 0.02 Å shorter moved one molecule's Hf 4f by 0.22 eV.", "substrate": {"about": "Its own lines are of a hole in a supercell of 108 atoms of the bulk crystal, at the slab's calculated lattice. The scales' crystals have lattices of their own, so even a pure metal's line can differ a little from the one that sets its scale.", "binding_energy_eV": {"Ti 2p3/2": {"r²SCAN": 453.35, "RPBE": 453.39, "PBEsol": 453.36}, "Si 2p3/2": {"r²SCAN": 98.97, "RPBE": 99.08, "PBEsol": 99.16}}, "clean_face's_work_function_eV": {"r²SCAN": 3.76, "RPBE": 3.66, "PBEsol": 3.84}, "work_function_with_the_species_in_r²SCAN_eV": 3.42}, "lines": [{"line": "Si 2p3/2", "atom": "Si1", "which_is": "Si in SiCl4, bonded to 4 Cl", "atoms_like_it_with_itself": 1, "bond_lengths_ang": {"Cl": [2.01, 2.02, 2.06, 2.06]}, "height_over_the_clean_face's_outermost_heavy_atom_ang": 3.6, "binding_energy_eV": {"r²SCAN": 103.51, "RPBE": 103.17, "PBEsol": 103.19}, "shifts": [{"from": "the substrate's own line", "eV": {"r²SCAN": 4.53, "RPBE": 4.09, "PBEsol": 4.03}, "initial-state_part_in_r²SCAN_eV": 4.79, "final-state_part_in_r²SCAN_eV": -0.26}, {"from": "free SiCl4's Si bonded to 4 Cl", "eV": {"r²SCAN": -2.93, "RPBE": -3.08, "PBEsol": -2.95}, "initial-state_part_in_r²SCAN_eV": 0.78, "final-state_part_in_r²SCAN_eV": -3.71}], "in_r²SCAN": {"bader_charge_without_and_with_the_hole_e": [2.87, 1.79], "species'_gain_of_bader_electrons_with_the_hole": 1.18, "correction_for_the_hole's_images_already_included_eV": 0.0}}, {"line": "Cl 2p3/2", "atom": "Cl2", "which_is": "Cl in SiCl4, bonded to Si, and to Ti of the surface", "atoms_like_it_with_itself": 2, "bond_lengths_ang": {"Si": [2.06], "surface Ti": [2.81]}, "height_over_the_clean_face's_outermost_heavy_atom_ang": 2.7, "binding_energy_eV": {"r²SCAN": 201.09, "RPBE": 200.86, "PBEsol": 200.87}, "shifts": [{"from": "free SiCl4's Cl bonded to Si", "eV": {"r²SCAN": -1.87, "RPBE": -2.08, "PBEsol": -1.98}, "initial-state_part_in_r²SCAN_eV": 0.99, "final-state_part_in_r²SCAN_eV": -2.86}], "in_r²SCAN": {"bader_charge_without_and_with_the_hole_e": [-0.76, -0.19], "species'_gain_of_bader_electrons_with_the_hole": 0.79, "correction_for_the_hole's_images_already_included_eV": 0.0}}, {"line": "Cl 2p3/2", "atom": "Cl3", "which_is": "Cl in SiCl4, bonded to Si", "atoms_like_it_with_itself": 2, "bond_lengths_ang": {"Si": [2.02]}, "height_over_the_clean_face's_outermost_heavy_atom_ang": 5.5, "doubt": "The hole draws much of an electron from the slab, although it lies over 4 Å above the surface. That state may be weak in a spectrum, whose main line would then lie higher.", "binding_energy_eV": {"r²SCAN": 201.15, "RPBE": 200.92, "PBEsol": 200.89}, "shifts": [{"from": "free SiCl4's Cl bonded to Si", "eV": {"r²SCAN": -1.8, "RPBE": -2.03, "PBEsol": -1.96}, "initial-state_part_in_r²SCAN_eV": 0.62, "final-state_part_in_r²SCAN_eV": -2.42}], "in_r²SCAN": {"bader_charge_without_and_with_the_hole_e": [-0.72, -0.13], "species'_gain_of_bader_electrons_with_the_hole": 0.9, "range_of_the_like_atoms'_initial-state_shifts_from_this_one_eV": [0.0, 0.08], "correction_for_the_hole's_images_already_included_eV": -0.04}}, {"line": "Ti 2p3/2", "atom": "Ti4", "which_is": "surface Ti bonded to 8 Si, and to Cl of the species", "atoms_like_it_with_itself": 2, "bond_lengths_ang": {"Si": "2.54 to 2.83", "species Cl": [2.82]}, "height_over_the_clean_face's_outermost_heavy_atom_ang": 0.0, "binding_energy_eV": {"r²SCAN": 453.81, "RPBE": 453.81, "PBEsol": 453.79}, "shifts": [{"from": "the substrate's own line", "eV": {"r²SCAN": 0.46, "RPBE": 0.42, "PBEsol": 0.43}, "initial-state_part_in_r²SCAN_eV": 0.83, "final-state_part_in_r²SCAN_eV": -0.37}], "in_r²SCAN": {"bader_charge_without_and_with_the_hole_e": [1.23, 0.83], "correction_for_the_hole's_images_already_included_eV": 0.0}}], "agreement_of_the_functionals": {"shifts_whose_sign_they_agree_on": 5, "shifts_whose_sign_they_disagree_on": 0, "their_mean_span": "0.22 eV, or 10% of the shifts' mean size"}, "clean_face's_top_atoms'_binding_energies_in_r²SCAN_eV": ["Si bonded to 2 Si and 4 Ti, 0.1 Å deep: 99.04", "Ti bonded to 8 Si, 0.1 Å deep: 453.74", "Ti bonded to 10 Si, 2.2 Å deep: 453.35", "Ti bonded to 10 Si, 2.1 Å deep: 453.68", "Si bonded to 2 Si and 5 Ti, 2.2 Å deep: 99.11"], "structure": {"about": "In Å, with z along the outward normal. The atoms with lines are numbered, and the rest of the species and the slab's nearest atoms follow.", "cell_ang": [[12.547, 0.0, 0.0], [-1.763, 12.492, 0.0], [0.0, 0.0, 22.0]], "atoms": ["Si1 0.00 0.00 0.00", "Cl2 1.88 -0.11 -0.83", "Cl3 0.21 -0.54 1.93", "Ti4 -1.89 -1.43 -3.59", "Cl -0.72 1.88 -0.12", "Cl -1.32 -1.34 -0.83", "Si -1.52 -2.77 -5.71", "Si -2.46 -0.14 -5.75", "Si -2.82 1.00 -3.63", "Si -3.79 -3.37 -3.55", "Si 0.77 -2.20 -3.68", "Si -4.65 -1.01 -3.54", "Ti 2.35 0.18 -3.59", "Si -0.30 0.92 -3.69", "Si -1.09 -4.14 -3.54", "Ti 0.23 -0.64 -5.67", "Ti -4.25 -2.19 -5.77"]}, "run_times": ["the ground state of a slab in VASP, in PBEsol and then RPBE and then r²SCAN (101 atoms): 1,858 s on 16 vCPUs (AMD EPYC).", "a core hole of a slab in VASP, in PBEsol and then RPBE and then r²SCAN, 4 runs (101 atoms): 2,539 to 5,815 s each on 16 vCPUs (AMD EPYC, Intel Xeon)."]}